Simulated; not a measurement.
{"material": "amorphous Zr₀.₉Si₀.₁O₂ on GaN", "family": "amorphous insulators on GaN and silicon carbide", "design": {"channel": "GaN", "host": "Zr", "guest": "Si", "share": 0.1, "nitrogen": 0}, "what": "one periodic stack of amorphous Zr₀.₉Si₀.₁O₂ and GaN(0001), with two interfaces", "formula": "Ga120Zr32H18N120O81Si4", "method": "Quenched from the melt with the learned potential PET-MAD, and partly relaxed in r²SCAN with the channel's inner planes held. The barriers use this stack's line-up, HSE06 edges for the channel, and dielectric-dependent PBE0 edges for the vibrating glass. The channel is two mirrored halves, whose backs are capped with hydrogen and face each other across a gap.", "check_against_measurements": {"summary": "Barriers for holes were compared with 18 photoemission values from three groups, mostly of simple oxides on GaN. A change of insulator within one group's values was 0.63 eV off, against 1.03 eV for predicting no change, but among the metal oxides alone it was hardly better than predicting no change. Barriers for electrons failed the same check (1.6 eV off, no better than no change), and oxynitrides, the interface's own dipole and the other properties are unchecked.", "properties": {"barrier for holes": {"bar": "missed, with an error in a change of 0.63 eV, where 0.5 was allowed and predicting no change gives 1.03", "least_change_taken_as_resolved": "0.65 eV"}}, "failed": {"barrier for electrons": "an error in a change of 1.63 eV, against a bar of 0.50 and 1.60 for predicting no change"}}, "known_limit": "Against 12 measured cases on GaN and SiC, ten of this method's conduction edges were within about 0.8 eV, as often high as low. MgO's was about 3 eV too low, and that of an oxide of Al and Ti 1.5 eV too high. So a change in the barrier for electrons between insulators was no better than predicting none.", "caveats": ["By our own rule, a cell is partly crystallised if its cations' strongest Bragg peak is over half a perfect crystal's. Glassy ones have 0.15 to 0.4 of it, and some lie between.", "The hybrid's gaps of these glasses can miss those of real films by about 2 eV either way. Silica's is 9.9 eV against a measured 8.9 (Afanas'ev and Stesmans, 2000), and MgO's barriers on GaN are 2.3 eV for holes and 0.1 for electrons, against a measured 1.2 and 2.8 (Supardan and colleagues, 2019)."], "against_photoemission": "This very pair wasn't compared. In the check's ZrO₂ on GaN, the insulator's conduction edge over the channel's valence edge is 0.32 eV below one group's measured value, and the barrier for holes is 0.75 eV above one group's measured value. This design may miss by another amount.", "quench_ps": 13.8, "partly_crystallised": false, "strongest_bragg_peak_of_the_cations": 0.373, "barriers_ev": {"electrons": 1.549, "holes": 0.995}, "r2scan_gap_at_one_k_point_ev": 2.249, "largest_force_left_ev_angstrom": 0.126, "structure_from_learned_potential": {"lattice_angstrom": [[9.567, 5.524, 0.0], [-9.567, 5.524, 0.0], [0.0, 0.0, 45.338]], "sites_fractional": [["Ga", 0.0055, 0.5061, 0.6197], ["Ga", 0.1676, 0.8346, 0.6176], ["Ga", 0.0043, 0.0033, 0.6204], ["Ga", 0.166, 0.3357, 0.616], ["Ga", 0.3418, 0.6705, 0.6186], ["Ga", 0.3387, 0.1741, 0.6201], ["Ga", 0.5014, 0.5007, 0.62], ["Ga", 0.6702, 0.8354, 0.6208], ["Ga", 0.5001, 0.9963, 0.6149], ["Ga", 0.6719, 0.3377, 0.6179], ["Ga", 0.84, 0.6684, 0.6191], ["Ga", 0.8349, 0.1687, 0.6172], ["N", 0.1733, 0.6704, 0.6047], ["N", 0.3337, 0.0041, 0.6053], ["N", 0.171, 0.1694, 0.6052], ["N", 0.3363, 0.5007, 0.6043], ["N", 0.5061, 0.8325, 0.6033], ["N", 0.5028, 0.3359, 0.6047], ["N", 0.671, 0.6684, 0.6065], ["N", 0.8363, 0.0005, 0.6052], ["N", 0.6669, 0.1674, 0.6044], ["N", 0.8397, 0.5028, 0.6043], ["N", 0.0036, 0.8388, 0.6046], ["N", 0.9985, 0.3378, 0.6039], ["Ga", 0.1675, 0.6667, 0.5616], ["Ga", 0.3326, 0.0008, 0.5615], ["Ga", 0.1672, 0.1662, 0.5618], ["Ga", 0.3345, 0.5004, 0.5614], ["Ga", 0.5011, 0.8322, 0.5609], ["Ga", 0.4999, 0.3337, 0.5618], ["Ga", 0.6672, 0.667, 0.5626], ["Ga", 0.8335, 0.9991, 0.562], ["Ga", 0.6672, 0.1674, 0.5611], ["Ga", 0.8347, 0.5007, 0.5615], ["Ga", 0.0001, 0.8343, 0.5617], ["Ga", 0.9994, 0.3345, 0.561], ["N", 0.0, 0.5, 0.5474], ["N", 0.1667, 0.8333, 0.5474], ["N", 0.0, 0.0, 0.5474], ["N", 0.1667, 0.3333, 0.5474], ["N", 0.3333, 0.6667, 0.5474], ["N", 0.3333, 0.1667, 0.5474], ["N", 0.5, 0.5, 0.5474], ["N", 0.6667, 0.8333, 0.5474], ["N", 0.5, 0.0, 0.5474], ["N", 0.6667, 0.3333, 0.5474], ["N", 0.8333, 0.6667, 0.5474], ["N", 0.8333, 0.1667, 0.5474], ["Ga", 0.0, 0.5, 0.5043], ["Ga", 0.1667, 0.8333, 0.5043], ["Ga", 0.0, 0.0, 0.5043], ["Ga", 0.1667, 0.3333, 0.5043], ["Ga", 0.3333, 0.6667, 0.5043], ["Ga", 0.3333, 0.1667, 0.5043], ["Ga", 0.5, 0.5, 0.5043], ["Ga", 0.6667, 0.8333, 0.5043], ["Ga", 0.5, 0.0, 0.5043], ["Ga", 0.6667, 0.3333, 0.5043], ["Ga", 0.8333, 0.6667, 0.5043], ["Ga", 0.8333, 0.1667, 0.5043], ["N", 0.1667, 0.6667, 0.4902], ["N", 0.3333, 1.0, 0.4902], ["N", 0.1667, 0.1667, 0.4902], ["N", 0.3333, 0.5, 0.4902], ["N", 0.5, 0.8333, 0.4902], ["N", 0.5, 0.3333, 0.4902], ["N", 0.6667, 0.6667, 0.4902], ["N", 0.8333, 1.0, 0.4902], ["N", 0.6667, 0.1667, 0.4902], ["N", 0.8333, 0.5, 0.4902], ["N", 0.0, 0.8333, 0.4902], ["N", 1.0, 0.3333, 0.4902], ["Ga", 0.1667, 0.6667, 0.447], ["Ga", 0.3333, 1.0, 0.447], ["Ga", 0.1667, 0.1667, 0.447], ["Ga", 0.3333, 0.5, 0.447], ["Ga", 0.5, 0.8333, 0.447], ["Ga", 0.5, 0.3333, 0.447], ["Ga", 0.6667, 0.6667, 0.447], ["Ga", 0.8333, 1.0, 0.447], ["Ga", 0.6667, 0.1667, 0.447], ["Ga", 0.8333, 0.5, 0.447], ["Ga", 0.0, 0.8333, 0.447], ["Ga", 1.0, 0.3333, 0.447], ["N", 0.0, 0.5, 0.4329], ["N", 0.1667, 0.8333, 0.4329], ["N", 0.0, 0.0, 0.4329], ["N", 0.1667, 0.3333, 0.4329], ["N", 0.3333, 0.6667, 0.4329], ["N", 0.3333, 0.1667, 0.4329], ["N", 0.5, 0.5, 0.4329], ["N", 0.6667, 0.8333, 0.4329], ["N", 0.5, 0.0, 0.4329], ["N", 0.6667, 0.3333, 0.4329], ["N", 0.8333, 0.6667, 0.4329], ["N", 0.8333, 0.1667, 0.4329], ["Ga", 0.0, 0.5, 0.3897], ["Ga", 0.1667, 0.8333, 0.3897], ["Ga", 0.0, 0.0, 0.3897], ["Ga", 0.1667, 0.3333, 0.3897], ["Ga", 0.3333, 0.6667, 0.3897], ["Ga", 0.3333, 0.1667, 0.3897], ["Ga", 0.5, 0.5, 0.3897], ["Ga", 0.6667, 0.8333, 0.3897], ["Ga", 0.5, 0.0, 0.3897], ["Ga", 0.6667, 0.3333, 0.3897], ["Ga", 0.8333, 0.6667, 0.3897], ["Ga", 0.8333, 0.1667, 0.3897], ["N", 0.1667, 0.6667, 0.3756], ["N", 0.3333, 1.0, 0.3756], ["N", 0.1667, 0.1667, 0.3756], ["N", 0.3333, 0.5, 0.3756], ["N", 0.5, 0.8333, 0.3756], ["N", 0.5, 0.3333, 0.3756], ["N", 0.6667, 0.6667, 0.3756], ["N", 0.8333, 1.0, 0.3756], ["N", 0.6667, 0.1667, 0.3756], ["N", 0.8333, 0.5, 0.3756], ["N", 0.0, 0.8333, 0.3756], ["N", 1.0, 0.3333, 0.3756], ["H", 0.3333, 1.0, 0.3531], ["H", 0.1667, 0.1667, 0.3531], ["H", 0.3333, 0.5, 0.3531], ["H", 0.5, 0.8333, 0.3531], ["H", 0.6667, 0.6667, 0.3531], ["H", 0.6667, 0.1667, 0.3531], ["H", 0.8333, 0.5, 0.3531], ["H", 0.0, 0.8333, 0.3531], ["H", 1.0, 0.3333, 0.3531], ["Ga", 0.0046, 0.4972, 0.9989], ["Ga", 0.1705, 0.8312, 0.9992], ["Ga", 0.9998, 0.9962, 0.9999], ["Ga", 0.1642, 0.3289, 0.0011], ["Ga", 0.3358, 0.6626, 0.9995], ["Ga", 0.3368, 0.1647, 0.003], ["Ga", 0.496, 0.4949, 0.0037], ["Ga", 0.662, 0.8247, 0.999], ["Ga", 0.4967, 0.9957, 0.9984], ["Ga", 0.6672, 0.3324, 0.9997], ["Ga", 0.8381, 0.6626, 0.9994], ["Ga", 0.8262, 0.1614, 0.9992], ["N", 0.1699, 0.6645, 0.0135], ["N", 0.3329, 0.9946, 0.0149], ["N", 0.1662, 0.1631, 0.0142], ["N", 0.3288, 0.4952, 0.0156], ["N", 0.5003, 0.8306, 0.0134], ["N", 0.5025, 0.3329, 0.016], ["N", 0.6698, 0.663, 0.0136], ["N", 0.8288, 0.9941, 0.0129], ["N", 0.6624, 0.1628, 0.0133], ["N", 0.8381, 0.4975, 0.0135], ["N", 0.003, 0.8314, 0.0136], ["N", 0.9945, 0.3273, 0.0138], ["Ga", 0.1672, 0.6665, 0.0568], ["Ga", 0.3334, 0.9984, 0.0575], ["Ga", 0.1664, 0.1662, 0.0574], ["Ga", 0.3322, 0.4996, 0.058], ["Ga", 0.5001, 0.8332, 0.0568], ["Ga", 0.5009, 0.3333, 0.0583], ["Ga", 0.6681, 0.6671, 0.0572], ["Ga", 0.8325, 0.9993, 0.0566], ["Ga", 0.6659, 0.166, 0.0567], ["Ga", 0.8343, 0.4998, 0.0568], ["Ga", 0.0009, 0.8333, 0.0569], ["Ga", 0.9988, 0.3328, 0.057], ["N", 0.0, 0.5, 0.0714], ["N", 0.1667, 0.8333, 0.0714], ["N", 0.0, 0.0, 0.0714], ["N", 0.1667, 0.3333, 0.0714], ["N", 0.3333, 0.6667, 0.0714], ["N", 0.3333, 0.1667, 0.0714], ["N", 0.5, 0.5, 0.0714], ["N", 0.6667, 0.8333, 0.0714], ["N", 0.5, 0.0, 0.0714], ["N", 0.6667, 0.3333, 0.0714], ["N", 0.8333, 0.6667, 0.0714], ["N", 0.8333, 0.1667, 0.0714], ["Ga", 0.0, 0.5, 0.1146], ["Ga", 0.1667, 0.8333, 0.1146], ["Ga", 0.0, 0.0, 0.1146], ["Ga", 0.1667, 0.3333, 0.1146], ["Ga", 0.3333, 0.6667, 0.1146], ["Ga", 0.3333, 0.1667, 0.1146], ["Ga", 0.5, 0.5, 0.1146], ["Ga", 0.6667, 0.8333, 0.1146], ["Ga", 0.5, 0.0, 0.1146], ["Ga", 0.6667, 0.3333, 0.1146], ["Ga", 0.8333, 0.6667, 0.1146], ["Ga", 0.8333, 0.1667, 0.1146], ["N", 0.1667, 0.6667, 0.1287], ["N", 0.3333, 1.0, 0.1287], ["N", 0.1667, 0.1667, 0.1287], ["N", 0.3333, 0.5, 0.1287], ["N", 0.5, 0.8333, 0.1287], ["N", 0.5, 0.3333, 0.1287], ["N", 0.6667, 0.6667, 0.1287], ["N", 0.8333, 1.0, 0.1287], ["N", 0.6667, 0.1667, 0.1287], ["N", 0.8333, 0.5, 0.1287], ["N", 0.0, 0.8333, 0.1287], ["N", 1.0, 0.3333, 0.1287], ["Ga", 0.1667, 0.6667, 0.1719], ["Ga", 0.3333, 1.0, 0.1719], ["Ga", 0.1667, 0.1667, 0.1719], ["Ga", 0.3333, 0.5, 0.1719], ["Ga", 0.5, 0.8333, 0.1719], ["Ga", 0.5, 0.3333, 0.1719], ["Ga", 0.6667, 0.6667, 0.1719], ["Ga", 0.8333, 1.0, 0.1719], ["Ga", 0.6667, 0.1667, 0.1719], ["Ga", 0.8333, 0.5, 0.1719], ["Ga", 0.0, 0.8333, 0.1719], ["Ga", 1.0, 0.3333, 0.1719], ["N", 0.0, 0.5, 0.186], ["N", 0.1667, 0.8333, 0.186], ["N", 0.0, 0.0, 0.186], ["N", 0.1667, 0.3333, 0.186], ["N", 0.3333, 0.6667, 0.186], ["N", 0.3333, 0.1667, 0.186], ["N", 0.5, 0.5, 0.186], ["N", 0.6667, 0.8333, 0.186], ["N", 0.5, 0.0, 0.186], ["N", 0.6667, 0.3333, 0.186], ["N", 0.8333, 0.6667, 0.186], ["N", 0.8333, 0.1667, 0.186], ["Ga", 0.0, 0.5, 0.2291], ["Ga", 0.1667, 0.8333, 0.2291], ["Ga", 0.0, 0.0, 0.2291], ["Ga", 0.1667, 0.3333, 0.2291], ["Ga", 0.3333, 0.6667, 0.2291], ["Ga", 0.3333, 0.1667, 0.2291], ["Ga", 0.5, 0.5, 0.2291], ["Ga", 0.6667, 0.8333, 0.2291], ["Ga", 0.5, 0.0, 0.2291], ["Ga", 0.6667, 0.3333, 0.2291], ["Ga", 0.8333, 0.6667, 0.2291], ["Ga", 0.8333, 0.1667, 0.2291], ["N", 0.1667, 0.6667, 0.2433], ["N", 0.3333, 1.0, 0.2433], ["N", 0.1667, 0.1667, 0.2433], ["N", 0.3333, 0.5, 0.2433], ["N", 0.5, 0.8333, 0.2433], ["N", 0.5, 0.3333, 0.2433], ["N", 0.6667, 0.6667, 0.2433], ["N", 0.8333, 1.0, 0.2433], ["N", 0.6667, 0.1667, 0.2433], ["N", 0.8333, 0.5, 0.2433], ["N", 0.0, 0.8333, 0.2433], ["N", 1.0, 0.3333, 0.2433], ["H", 0.3333, 1.0, 0.2658], ["H", 0.1667, 0.1667, 0.2658], ["H", 0.3333, 0.5, 0.2658], ["H", 0.5, 0.8333, 0.2658], ["H", 0.6667, 0.6667, 0.2658], ["H", 0.6667, 0.1667, 0.2658], ["H", 0.8333, 0.5, 0.2658], ["H", 0.0, 0.8333, 0.2658], ["H", 1.0, 0.3333, 0.2658], ["Zr", 0.6107, 0.008, 0.8087], ["O", 0.2797, 0.1067, 0.7522], ["O", 0.3729, 0.171, 0.9638], ["O", 0.6783, 0.5846, 0.7893], ["Zr", 0.0278, 0.5772, 0.8606], ["Zr", 0.7189, 0.5638, 0.746], ["O", 0.3505, 0.2046, 0.9132], ["O", 0.4827, 0.9806, 0.9577], ["Zr", 0.4021, 0.8559, 0.7494], ["O", 0.4999, 0.4899, 0.6608], ["O", 0.5136, 0.0961, 0.9083], ["O", 0.5547, 0.1344, 0.6959], ["O", 0.5947, 0.0113, 0.7616], ["O", 0.8255, 0.5498, 0.842], ["Si", 0.5009, 0.6271, 0.9421], ["O", 0.5963, 0.3688, 0.8961], ["O", 0.4751, 0.9528, 0.655], ["O", 0.1457, 0.554, 0.7199], ["O", 0.6944, 0.7471, 0.7324], ["Zr", 0.3322, 0.0172, 0.9334], ["O", 0.1333, 0.3188, 0.9606], ["O", 0.2742, 0.9673, 0.8886], ["O", 0.1276, 0.3375, 0.6558], ["O", 0.9788, 0.0475, 0.8675], ["O", 0.8241, 0.8188, 0.8254], ["O", 0.1851, 0.7755, 0.7657], ["O", 0.4026, 0.8656, 0.7972], ["Zr", 0.355, 0.0022, 0.6803], ["O", 0.1659, 0.8291, 0.6601], ["Zr", 0.9967, 0.1679, 0.6831], ["Zr", 0.4336, 0.181, 0.8742], ["O", 0.1394, 0.6049, 0.9038], ["O", 0.1337, 0.3128, 0.7124], ["O", 0.6322, 0.7788, 0.9573], ["Zr", 0.6272, 0.0085, 0.9226], ["O", 0.0026, 0.3832, 0.8475], ["O", 0.023, 0.0342, 0.6607], ["Zr", 0.5994, 0.6869, 0.8127], ["O", 0.0558, 0.7801, 0.8487], ["O", 0.5529, 0.8328, 0.8977], ["O", 0.7434, 0.1055, 0.8875], ["O", 0.6646, 0.3528, 0.96], ["O", 0.0905, 0.451, 0.7753], ["Zr", 0.6496, 0.0248, 0.6835], ["Zr", 0.7411, 0.9473, 0.7462], ["Si", 0.0221, 0.6851, 0.6738], ["O", 0.5056, 0.0994, 0.8338], ["O", 0.8193, 0.4569, 0.7454], ["Si", 0.5777, 0.2538, 0.8172], ["O", 0.6685, 0.5551, 0.7017], ["O", 0.5536, 0.8624, 0.7145], ["O", 0.2874, 0.4487, 0.8642], ["O", 0.8731, 0.6767, 0.9586], ["O", 0.3582, 0.6545, 0.6586], ["O", 0.5751, 0.6142, 0.8555], ["Zr", 0.1278, 0.2669, 0.8597], ["O", 0.0136, 0.6937, 0.709], ["Zr", 0.1057, 0.9222, 0.7591], ["Zr", 0.5733, 0.6757, 0.6933], ["Zr", 0.9277, 0.0171, 0.8026], ["O", 0.7257, 0.2621, 0.807], ["Zr", 0.1883, 0.4872, 0.9305], ["O", 0.3536, 0.6591, 0.7612], ["O", 0.494, 0.2513, 0.7877], ["O", 0.6849, 0.8686, 0.7883], ["O", 0.8118, 0.7772, 0.8844], ["O", 0.815, 0.97, 0.9176], ["O", 0.8961, 0.5793, 0.8966], ["O", 0.2456, 0.6773, 0.8495], ["O", 0.3644, 0.1798, 0.6625], ["Zr", 0.2512, 0.667, 0.8039], ["Zr", 0.9172, 0.7054, 0.8114], ["O", 0.9262, 0.7099, 0.764], ["Zr", 0.0224, 0.5884, 0.7471], ["Zr", 0.2441, 0.4517, 0.7474], ["Zr", 0.9349, 0.3055, 0.8055], ["O", 0.4682, 0.4851, 0.9628], ["O", 0.0782, 0.2999, 0.9053], ["Zr", 0.2111, 0.5081, 0.6828], ["O", 0.0344, 0.8583, 0.9158], ["O", 0.3366, 0.3599, 0.767], ["Zr", 0.0886, 0.9397, 0.8739], ["O", 0.8284, 0.1575, 0.6582], ["O", 0.6295, 0.6024, 0.9227], ["O", 0.6613, 0.8409, 0.6622], ["O", 0.1889, 0.8334, 0.9577], ["O", 0.8021, 0.0718, 0.8303], ["O", 0.3909, 0.5683, 0.913], ["O", 0.5755, 0.8454, 0.8407], ["Zr", 0.4123, 0.6566, 0.867], ["O", 0.6819, 0.358, 0.6578], ["O", 0.8245, 0.0731, 0.7102], ["Zr", 0.8228, 0.7967, 0.9288], ["Zr", 0.7559, 0.9475, 0.8696], ["O", 0.2417, 0.1543, 0.859], ["Zr", 0.5201, 0.3579, 0.9371], ["Zr", 0.0254, 0.6691, 0.9322], ["O", 0.0314, 0.5929, 0.8099], ["Zr", 0.5506, 0.3561, 0.6851], ["O", 0.5603, 0.3466, 0.8424], ["O", 0.8623, 0.1356, 0.777], ["O", 0.9839, 0.9979, 0.9593], ["O", 0.8899, 0.6779, 0.6577], ["O", 0.9479, 0.9726, 0.7569], ["O", 0.0451, 0.5214, 0.958], ["Si", 0.4062, 0.2629, 0.7603], ["O", 0.5198, 0.3458, 0.7337], ["O", 0.0723, 0.9329, 0.8009], ["O", 0.046, 0.5534, 0.6614], ["O", 0.3569, 0.6359, 0.9596], ["Zr", 0.7037, 0.552, 0.8748], ["O", 0.3824, 0.5459, 0.7104], ["O", 0.0683, 0.2212, 0.8154], ["Zr", 0.9706, 0.1497, 0.9369], ["O", 0.3061, 0.9118, 0.7182], ["O", 0.8093, 0.1473, 0.9573], ["O", 0.3922, 0.6072, 0.8163]]}, "structure_after_r2scan": {"lattice_angstrom": [[9.567, 5.524, 0.0], [-9.567, 5.524, 0.0], [0.0, 0.0, 45.338]], "sites_fractional": [["Ga", 0.0057, 0.5085, 0.6197], ["Ga", 0.168, 0.8368, 0.6177], ["Ga", 0.0045, 0.0052, 0.621], ["Ga", 0.1665, 0.3376, 0.6167], ["Ga", 0.3415, 0.6722, 0.619], ["Ga", 0.3394, 0.1766, 0.6202], ["Ga", 0.5019, 0.5028, 0.6203], ["Ga", 0.6703, 0.8376, 0.6212], ["Ga", 0.4999, 0.9982, 0.6153], ["Ga", 0.6726, 0.3402, 0.6185], ["Ga", 0.8399, 0.6707, 0.619], ["Ga", 0.8352, 0.1707, 0.6177], ["N", 0.1734, 0.6724, 0.6047], ["N", 0.334, 0.0061, 0.6052], ["N", 0.1712, 0.1715, 0.6055], ["N", 0.3363, 0.5024, 0.6045], ["N", 0.506, 0.8344, 0.6036], ["N", 0.5039, 0.3384, 0.6048], ["N", 0.671, 0.6706, 0.6066], ["N", 0.8368, 0.0026, 0.6055], ["N", 0.6672, 0.1694, 0.6046], ["N", 0.84, 0.5048, 0.6043], ["N", 0.0041, 0.8411, 0.6046], ["N", 0.9992, 0.3399, 0.6042], ["Ga", 0.1676, 0.667, 0.5617], ["Ga", 0.3327, 0.0012, 0.5616], ["Ga", 0.1672, 0.1666, 0.5621], ["Ga", 0.3344, 0.5005, 0.5617], ["Ga", 0.5011, 0.8324, 0.5612], ["Ga", 0.5002, 0.3341, 0.5619], ["Ga", 0.6672, 0.6674, 0.5627], ["Ga", 0.8336, 0.9994, 0.5623], ["Ga", 0.6672, 0.1677, 0.5614], ["Ga", 0.8347, 0.5008, 0.5616], ["Ga", 0.0002, 0.8348, 0.5618], ["Ga", 0.9995, 0.3347, 0.5613], ["N", 0.0, 0.5, 0.5474], ["N", 0.1667, 0.8333, 0.5474], ["N", 0.0, 0.0, 0.5474], ["N", 0.1667, 0.3333, 0.5474], ["N", 0.3333, 0.6667, 0.5474], ["N", 0.3333, 0.1667, 0.5474], ["N", 0.5, 0.5, 0.5474], ["N", 0.6667, 0.8333, 0.5474], ["N", 0.5, 0.0, 0.5474], ["N", 0.6667, 0.3333, 0.5474], ["N", 0.8333, 0.6667, 0.5474], ["N", 0.8333, 0.1667, 0.5474], ["Ga", 0.0, 0.5, 0.5043], ["Ga", 0.1667, 0.8333, 0.5043], ["Ga", 0.0, 0.0, 0.5043], ["Ga", 0.1667, 0.3333, 0.5043], ["Ga", 0.3333, 0.6667, 0.5043], ["Ga", 0.3333, 0.1667, 0.5043], ["Ga", 0.5, 0.5, 0.5043], ["Ga", 0.6667, 0.8333, 0.5043], ["Ga", 0.5, 0.0, 0.5043], ["Ga", 0.6667, 0.3333, 0.5043], ["Ga", 0.8333, 0.6667, 0.5043], ["Ga", 0.8333, 0.1667, 0.5043], ["N", 0.1667, 0.6667, 0.4902], ["N", 0.3333, 1.0, 0.4902], ["N", 0.1667, 0.1667, 0.4902], ["N", 0.3333, 0.5, 0.4902], ["N", 0.5, 0.8333, 0.4902], ["N", 0.5, 0.3333, 0.4902], ["N", 0.6667, 0.6667, 0.4902], ["N", 0.8333, 1.0, 0.4902], ["N", 0.6667, 0.1667, 0.4902], ["N", 0.8333, 0.5, 0.4902], ["N", 0.0, 0.8333, 0.4902], ["N", 1.0, 0.3333, 0.4902], ["Ga", 0.1667, 0.6667, 0.447], ["Ga", 0.3333, 1.0, 0.447], ["Ga", 0.1667, 0.1667, 0.447], ["Ga", 0.3333, 0.5, 0.447], ["Ga", 0.5, 0.8333, 0.447], ["Ga", 0.5, 0.3333, 0.447], ["Ga", 0.6667, 0.6667, 0.447], ["Ga", 0.8333, 1.0, 0.447], ["Ga", 0.6667, 0.1667, 0.447], ["Ga", 0.8333, 0.5, 0.447], ["Ga", 0.0, 0.8333, 0.447], ["Ga", 1.0, 0.3333, 0.447], ["N", 0.0, 0.5, 0.4329], ["N", 0.1667, 0.8333, 0.4329], ["N", 0.0, 0.0, 0.4329], ["N", 0.1667, 0.3333, 0.4329], ["N", 0.3333, 0.6667, 0.4329], ["N", 0.3333, 0.1667, 0.4329], ["N", 0.5, 0.5, 0.4329], ["N", 0.6667, 0.8333, 0.4329], ["N", 0.5, 0.0, 0.4329], ["N", 0.6667, 0.3333, 0.4329], ["N", 0.8333, 0.6667, 0.4329], ["N", 0.8333, 0.1667, 0.4329], ["Ga", 0.0, 0.5, 0.3897], ["Ga", 0.1667, 0.8333, 0.3897], ["Ga", 0.0, 0.0, 0.3897], ["Ga", 0.1667, 0.3333, 0.3897], ["Ga", 0.3333, 0.6667, 0.3897], ["Ga", 0.3333, 0.1667, 0.3897], ["Ga", 0.5, 0.5, 0.3897], ["Ga", 0.6667, 0.8333, 0.3897], ["Ga", 0.5, 0.0, 0.3897], ["Ga", 0.6667, 0.3333, 0.3897], ["Ga", 0.8333, 0.6667, 0.3897], ["Ga", 0.8333, 0.1667, 0.3897], ["N", 0.1667, 0.6667, 0.3756], ["N", 0.3333, 1.0, 0.3756], ["N", 0.1667, 0.1667, 0.3756], ["N", 0.3333, 0.5, 0.3756], ["N", 0.5, 0.8333, 0.3756], ["N", 0.5, 0.3333, 0.3756], ["N", 0.6667, 0.6667, 0.3756], ["N", 0.8333, 1.0, 0.3756], ["N", 0.6667, 0.1667, 0.3756], ["N", 0.8333, 0.5, 0.3756], ["N", 0.0, 0.8333, 0.3756], ["N", 1.0, 0.3333, 0.3756], ["H", 0.3333, 1.0, 0.3531], ["H", 0.1667, 0.1667, 0.3531], ["H", 0.3333, 0.5, 0.3531], ["H", 0.5, 0.8333, 0.3531], ["H", 0.6667, 0.6667, 0.3531], ["H", 0.6667, 0.1667, 0.3531], ["H", 0.8333, 0.5, 0.3531], ["H", 0.0, 0.8333, 0.3531], ["H", 1.0, 0.3333, 0.3531], ["Ga", 0.0014, 0.497, 0.9996], ["Ga", 0.1674, 0.8312, 0.9995], ["Ga", 0.9955, 0.9973, 0.9974], ["Ga", 0.1586, 0.3265, 0.9989], ["Ga", 0.3323, 0.6615, 0.0004], ["Ga", 0.3337, 0.164, 0.0028], ["Ga", 0.4919, 0.4933, 0.0036], ["Ga", 0.6587, 0.8234, 0.9998], ["Ga", 0.4939, 0.9954, 0.9989], ["Ga", 0.6647, 0.3319, 0.9997], ["Ga", 0.8345, 0.6623, 0.0002], ["Ga", 0.8245, 0.1608, 0.9979], ["N", 0.1671, 0.6647, 0.014], ["N", 0.3306, 0.9949, 0.015], ["N", 0.1624, 0.1623, 0.0132], ["N", 0.324, 0.4919, 0.0154], ["N", 0.4974, 0.8302, 0.0139], ["N", 0.4996, 0.3319, 0.0159], ["N", 0.6655, 0.6607, 0.0142], ["N", 0.8263, 0.9939, 0.0126], ["N", 0.661, 0.1626, 0.0132], ["N", 0.8351, 0.497, 0.0138], ["N", 0.0003, 0.8336, 0.0132], ["N", 0.9919, 0.3264, 0.0135], ["Ga", 0.1668, 0.6667, 0.057], ["Ga", 0.3332, 0.9987, 0.0575], ["Ga", 0.1654, 0.1662, 0.0567], ["Ga", 0.3311, 0.4986, 0.0578], ["Ga", 0.4998, 0.8334, 0.057], ["Ga", 0.5006, 0.3332, 0.0581], ["Ga", 0.6673, 0.6665, 0.0574], ["Ga", 0.8326, 0.9996, 0.0563], ["Ga", 0.6661, 0.166, 0.0565], ["Ga", 0.8338, 0.4995, 0.0569], ["Ga", 0.0007, 0.8343, 0.0565], ["Ga", 0.9986, 0.3323, 0.0566], ["N", 0.0, 0.5, 0.0714], ["N", 0.1667, 0.8333, 0.0714], ["N", 0.0, 0.0, 0.0714], ["N", 0.1667, 0.3333, 0.0714], ["N", 0.3333, 0.6667, 0.0714], ["N", 0.3333, 0.1667, 0.0714], ["N", 0.5, 0.5, 0.0714], ["N", 0.6667, 0.8333, 0.0714], ["N", 0.5, 0.0, 0.0714], ["N", 0.6667, 0.3333, 0.0714], ["N", 0.8333, 0.6667, 0.0714], ["N", 0.8333, 0.1667, 0.0714], ["Ga", 0.0, 0.5, 0.1146], ["Ga", 0.1667, 0.8333, 0.1146], ["Ga", 0.0, 0.0, 0.1146], ["Ga", 0.1667, 0.3333, 0.1146], ["Ga", 0.3333, 0.6667, 0.1146], ["Ga", 0.3333, 0.1667, 0.1146], ["Ga", 0.5, 0.5, 0.1146], ["Ga", 0.6667, 0.8333, 0.1146], ["Ga", 0.5, 0.0, 0.1146], ["Ga", 0.6667, 0.3333, 0.1146], ["Ga", 0.8333, 0.6667, 0.1146], ["Ga", 0.8333, 0.1667, 0.1146], ["N", 0.1667, 0.6667, 0.1287], ["N", 0.3333, 1.0, 0.1287], ["N", 0.1667, 0.1667, 0.1287], ["N", 0.3333, 0.5, 0.1287], ["N", 0.5, 0.8333, 0.1287], ["N", 0.5, 0.3333, 0.1287], ["N", 0.6667, 0.6667, 0.1287], ["N", 0.8333, 1.0, 0.1287], ["N", 0.6667, 0.1667, 0.1287], ["N", 0.8333, 0.5, 0.1287], ["N", 0.0, 0.8333, 0.1287], ["N", 1.0, 0.3333, 0.1287], ["Ga", 0.1667, 0.6667, 0.1719], ["Ga", 0.3333, 1.0, 0.1719], ["Ga", 0.1667, 0.1667, 0.1719], ["Ga", 0.3333, 0.5, 0.1719], ["Ga", 0.5, 0.8333, 0.1719], ["Ga", 0.5, 0.3333, 0.1719], ["Ga", 0.6667, 0.6667, 0.1719], ["Ga", 0.8333, 1.0, 0.1719], ["Ga", 0.6667, 0.1667, 0.1719], ["Ga", 0.8333, 0.5, 0.1719], ["Ga", 0.0, 0.8333, 0.1719], ["Ga", 1.0, 0.3333, 0.1719], ["N", 0.0, 0.5, 0.186], ["N", 0.1667, 0.8333, 0.186], ["N", 0.0, 0.0, 0.186], ["N", 0.1667, 0.3333, 0.186], ["N", 0.3333, 0.6667, 0.186], ["N", 0.3333, 0.1667, 0.186], ["N", 0.5, 0.5, 0.186], ["N", 0.6667, 0.8333, 0.186], ["N", 0.5, 0.0, 0.186], ["N", 0.6667, 0.3333, 0.186], ["N", 0.8333, 0.6667, 0.186], ["N", 0.8333, 0.1667, 0.186], ["Ga", 0.0, 0.5, 0.2291], ["Ga", 0.1667, 0.8333, 0.2291], ["Ga", 0.0, 0.0, 0.2291], ["Ga", 0.1667, 0.3333, 0.2291], ["Ga", 0.3333, 0.6667, 0.2291], ["Ga", 0.3333, 0.1667, 0.2291], ["Ga", 0.5, 0.5, 0.2291], ["Ga", 0.6667, 0.8333, 0.2291], ["Ga", 0.5, 0.0, 0.2291], ["Ga", 0.6667, 0.3333, 0.2291], ["Ga", 0.8333, 0.6667, 0.2291], ["Ga", 0.8333, 0.1667, 0.2291], ["N", 0.1667, 0.6667, 0.2433], ["N", 0.3333, 1.0, 0.2433], ["N", 0.1667, 0.1667, 0.2433], ["N", 0.3333, 0.5, 0.2433], ["N", 0.5, 0.8333, 0.2433], ["N", 0.5, 0.3333, 0.2433], ["N", 0.6667, 0.6667, 0.2433], ["N", 0.8333, 1.0, 0.2433], ["N", 0.6667, 0.1667, 0.2433], ["N", 0.8333, 0.5, 0.2433], ["N", 0.0, 0.8333, 0.2433], ["N", 1.0, 0.3333, 0.2433], ["H", 0.3333, 1.0, 0.2658], ["H", 0.1667, 0.1667, 0.2658], ["H", 0.3333, 0.5, 0.2658], ["H", 0.5, 0.8333, 0.2658], ["H", 0.6667, 0.6667, 0.2658], ["H", 0.6667, 0.1667, 0.2658], ["H", 0.8333, 0.5, 0.2658], ["H", 0.0, 0.8333, 0.2658], ["H", 1.0, 0.3333, 0.2658], ["Zr", 0.613, 0.0151, 0.8094], ["O", 0.2743, 0.117, 0.7524], ["O", 0.3672, 0.1696, 0.9634], ["O", 0.6848, 0.5995, 0.791], ["Zr", 0.0227, 0.586, 0.8614], ["Zr", 0.7168, 0.5736, 0.7469], ["O", 0.3391, 0.2044, 0.913], ["O", 0.4767, 0.9818, 0.9582], ["Zr", 0.3984, 0.8641, 0.7497], ["O", 0.4998, 0.495, 0.661], ["O", 0.5087, 0.1039, 0.9082], ["O", 0.5518, 0.139, 0.6964], ["O", 0.5935, 0.0151, 0.7619], ["O", 0.8193, 0.5555, 0.8427], ["Si", 0.4939, 0.6239, 0.9428], ["O", 0.585, 0.369, 0.8957], ["O", 0.4745, 0.9596, 0.6553], ["O", 0.1415, 0.5574, 0.72], ["O", 0.6855, 0.7508, 0.7335], ["Zr", 0.3239, 0.0166, 0.9332], ["O", 0.1189, 0.3139, 0.9587], ["O", 0.2667, 0.9699, 0.8885], ["O", 0.1281, 0.3399, 0.6565], ["O", 0.982, 0.0676, 0.8824], ["O", 0.8269, 0.8354, 0.8283], ["O", 0.1825, 0.7835, 0.766], ["O", 0.402, 0.8745, 0.7974], ["Zr", 0.3528, 0.0081, 0.6806], ["O", 0.1649, 0.8338, 0.66], ["Zr", 0.9949, 0.1707, 0.6839], ["Zr", 0.4225, 0.1837, 0.8738], ["O", 0.1312, 0.6112, 0.9045], ["O", 0.128, 0.3169, 0.7135], ["O", 0.6238, 0.7664, 0.9594], ["Zr", 0.6232, 0.0217, 0.9242], ["O", 0.0006, 0.3953, 0.8475], ["O", 0.021, 0.0368, 0.6613], ["Zr", 0.5961, 0.6955, 0.8141], ["O", 0.0462, 0.7857, 0.8502], ["O", 0.5477, 0.8553, 0.8955], ["O", 0.7816, 0.1308, 0.8953], ["O", 0.658, 0.3523, 0.9601], ["O", 0.0868, 0.4597, 0.7762], ["Zr", 0.6478, 0.0317, 0.6839], ["Zr", 0.7363, 0.952, 0.7466], ["Si", 0.0207, 0.6899, 0.6736], ["O", 0.5037, 0.1043, 0.8337], ["O", 0.8165, 0.4662, 0.7454], ["Si", 0.5741, 0.2591, 0.8173], ["O", 0.6673, 0.5629, 0.7023], ["O", 0.5493, 0.8687, 0.7143], ["O", 0.2863, 0.455, 0.8636], ["O", 0.8655, 0.6748, 0.9597], ["O", 0.3556, 0.6586, 0.659], ["O", 0.5728, 0.623, 0.8565], ["Zr", 0.1249, 0.2754, 0.8615], ["O", 0.0128, 0.6994, 0.7087], ["Zr", 0.1016, 0.9305, 0.7597], ["Zr", 0.5685, 0.6805, 0.6935], ["Zr", 0.9205, 0.0205, 0.8028], ["O", 0.7245, 0.2709, 0.8079], ["Zr", 0.1811, 0.4914, 0.9318], ["O", 0.3485, 0.6672, 0.7611], ["O", 0.4931, 0.2584, 0.7873], ["O", 0.6878, 0.8769, 0.7894], ["O", 0.8093, 0.7864, 0.8852], ["O", 0.7762, 0.9462, 0.9211], ["O", 0.8848, 0.5819, 0.8976], ["O", 0.2406, 0.6842, 0.8498], ["O", 0.3655, 0.1857, 0.6623], ["Zr", 0.2476, 0.6776, 0.8042], ["Zr", 0.9115, 0.7115, 0.8123], ["O", 0.9236, 0.7187, 0.7637], ["Zr", 0.0195, 0.5967, 0.7468], ["Zr", 0.2408, 0.4598, 0.748], ["Zr", 0.9326, 0.3133, 0.8065], ["O", 0.4578, 0.4783, 0.9626], ["O", 0.0792, 0.3228, 0.9043], ["Zr", 0.2075, 0.5118, 0.6831], ["O", 0.0302, 0.8563, 0.9171], ["O", 0.3388, 0.3726, 0.7675], ["Zr", 0.0801, 0.9447, 0.876], ["O", 0.8279, 0.1616, 0.6586], ["O", 0.6215, 0.6006, 0.9227], ["O", 0.6594, 0.8446, 0.6624], ["O", 0.1841, 0.8352, 0.9582], ["O", 0.7999, 0.0767, 0.834], ["O", 0.3885, 0.5824, 0.913], ["O", 0.5736, 0.8507, 0.841], ["Zr", 0.4069, 0.6643, 0.8673], ["O", 0.6826, 0.3623, 0.6582], ["O", 0.8217, 0.0787, 0.7107], ["Zr", 0.8177, 0.7966, 0.9305], ["Zr", 0.75, 0.9462, 0.8727], ["O", 0.2279, 0.1533, 0.8586], ["Zr", 0.5126, 0.3546, 0.9371], ["Zr", 0.0179, 0.6692, 0.9329], ["O", 0.029, 0.6077, 0.8104], ["Zr", 0.5523, 0.3637, 0.6855], ["O", 0.5512, 0.3489, 0.8423], ["O", 0.8513, 0.1396, 0.7792], ["O", 0.9691, 0.9989, 0.957], ["O", 0.8877, 0.6817, 0.6576], ["O", 0.9434, 0.9807, 0.7569], ["O", 0.04, 0.5247, 0.9589], ["Si", 0.4039, 0.2715, 0.7604], ["O", 0.5161, 0.3515, 0.7336], ["O", 0.0666, 0.939, 0.8012], ["O", 0.0443, 0.5576, 0.6614], ["O", 0.3508, 0.633, 0.9607], ["Zr", 0.6972, 0.5549, 0.8759], ["O", 0.3779, 0.5503, 0.7106], ["O", 0.0585, 0.2212, 0.8174], ["Zr", 0.9497, 0.1458, 0.9292], ["O", 0.3016, 0.9218, 0.7187], ["O", 0.8015, 0.1469, 0.9567], ["O", 0.3896, 0.6173, 0.8165]]}, "definitions": "The barrier for holes is the channel's valence edge less the insulator's, and that for electrons is the insulator's conduction edge less the channel's. By our own rule, the glass's valence edge passes over one filled level for every 20 anions, which in oxides usually puts it 0.2 to 0.7 eV under the highest, and with nitrogen can put it further. Its conduction edge passes over up to as many empty levels that are spread over fewer than ten atoms.", "run_times": ["r²SCAN and HSE06 on the channel's crystal (4 atoms): 11 s on 16 vCPUs (Intel Xeon).", "melt, quench and vibrations of the glass with PET-MAD, 6 runs (99 atoms): 1,009 to 1,249 s each on 4 vCPUs (Intel Xeon).", "r²SCAN relaxation of the glass in the DFT code, 6 runs (99 atoms): 98 to 351 s each on 16 vCPUs (AMD EPYC, Intel Xeon).", "levels of the glass in the DFT code, once with HSE06 and twice with dielectric-dependent PBE0, 6 runs (99 atoms): 183 to 368 s each on 16 vCPUs (AMD EPYC).", "melt and quench of the insulator on the channel with PET-MAD, 10 runs (285 atoms): 648 to 1,609 s each on 16 vCPUs (AMD EPYC, Intel Xeon).", "r²SCAN relaxation of the stack in the DFT code, 10 runs (375 atoms): 331 to 1,126 s each on 16 vCPUs (AMD EPYC, Intel Xeon)."]}